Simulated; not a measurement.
{"formula": "LiMnH4P4O14", "space_group": "P-1", "property": "band gap", "method": {"name": "HSE06, without phonons or spin–orbit coupling", "program": "dft", "known_error": "In our tests on 44 magnetic insulators of 3d metals, HSE06 missed the measured gap, mostly an edge of absorption, by 0.7 eV on average, and was usually too wide."}, "notes": ["Whether the gap is direct is judged in the zone of the magnetic cell, which is twice as large as the crystal's primitive cell and folds its bands.", "Excitations within a partly filled d shell can absorb light far below this gap.", "The remaining notes are on the crystal's structure and ground state.", "r²SCAN+U+rVV10 can choose the wrong magnetic order, or give one to a crystal that really has none."], "caution": "The crystal's structure or ground state is in some doubt; see the notes after the results.", "structure": {"cell": {"a": 5.317, "b": 6.747, "c": 7.509, "alpha": 85.64, "beta": 100.93, "gamma": 109.61}, "sites": [["Li", "1a", 0, 0, 0], ["Mn", "1e", 0.5, 0.5, 0], ["H", "2i", 0.1361, 0.1846, 0.4482], ["H", "2i", 0.3844, 0.0594, 0.3296], ["P", "2i", 0.0344, 0.6572, 0.7743], ["P", "2i", 0.4126, 0.7522, 0.3134], ["O", "2i", 0.0521, 0.819, 0.6152], ["O", "2i", 0.1056, 0.2993, 0.0833], ["O", "2i", 0.1351, 0.5654, 0.3137], ["O", "2i", 0.3203, 0.6573, 0.8381], ["O", "2i", 0.3135, 0.9422, 0.2398], ["O", "2i", 0.4367, 0.2157, 0.4963], ["O", "2i", 0.4315, 0.295, 0.8179]], "relaxed_in": "r²SCAN+U+rVV10 (U = 1.7 eV on Mn)", "starting_structure": "a calculated one from the Materials Project"}, "values": {"band_gap_eV": 3.98, "gap_type": "direct", "least_direct_gap_eV": 3.98, "sizes_of_the_largest_moments_within_atomic_spheres_μB": {"Mn": 3.31}}, "ground_state": {"method": "r²SCAN+U+rVV10", "program": "dft", "energy_above_hull_meV_per_atom": 13, "band_gap_eV": 2.33, "magnetic_order": "antiferromagnetic"}, "notes_on_the_results": {"notes": ["The remaining notes are on the crystal's structure and ground state.", "The crystal's relaxation moved far from the starting structure."]}, "run_times": {"this_property": ["HSE06 single point with band energies (48 atoms, 18 k-points, bands at 7 k-points, spin-polarised): 2.0 min on 16 vCPUs (Intel Xeon)."]}}